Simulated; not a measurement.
{"formula": "Li3Cr2O5", "space_group": "P-1", "property": "effective masses", "method": {"name": "r²SCAN+U without spin–orbit coupling or phonons, as the bare bands' conductivity masses, averaged over each edge's carriers at 300 K", "program": "The DFT code and BoltzTraP2 26.3.1"}, "notes": ["A carrier's mass is the harmonic mean over directions.", "The distance to the next band is the least at one k-point, among the states within 0.1 eV of the edge.", "The moments are held in their order, which a real crystal may have lost at 300 K. Another order, even of nearly the same energy, can halve or double a heavy mass.", "Values are capped at 50 mₑ. A heavier mass is only rough, and the interpolation's noise can make it far too light.", "These masses can depend strongly on the U, and with the same U two codes differed by a quarter in one of our tests. Real carriers in such a crystal may hop as small polarons, which are left out.", "The remaining notes are on the crystal's structure and ground state.", "In our tests on oxides, the gap in r²SCAN with a U missed measured ones by 0.5 eV on average, and was about as often too wide as too narrow.", "r²SCAN+U can choose the wrong magnetic order, or give one to a crystal that really has none."], "caution": "Some of these results are doubtful; see the notes after them.", "structure": {"cell": {"a": 4.979, "b": 5.036, "c": 7.662, "alpha": 70.43, "beta": 70.66, "gamma": 79.88}, "sites": [["Li", "1a", 0, 0, 0], ["Li", "1h", 0.5, 0.5, 0.5], ["Li", "2i", 0.1099, 0.5047, 0.2919], ["Li", "2i", 0.2813, 0.4964, 0.9045], ["Cr", "2i", 0.1947, 0.9994, 0.6033], ["Cr", "2i", 0.4118, 0.0047, 0.193], ["O", "2i", 0.0632, 0.2308, 0.1635], ["O", "2i", 0.1572, 0.7757, 0.4386], ["O", "2i", 0.2731, 0.2216, 0.7436], ["O", "2i", 0.3752, 0.7737, 0.042], ["O", "2i", 0.4533, 0.2263, 0.3518]], "relaxed_in": "r²SCAN+U (U = 1 eV on Cr)", "starting_structure": "a guess, made by putting other elements into another crystal's structure, and relaxing or resizing it with learned potentials"}, "values": {"electron_mass_mₑ": "over 50", "electron_masses_by_direction_mₑ": {"at 19° from the normal to the ab plane": 30, "at 11° from b": "over 50", "at 8° from the normal to the bc plane": "over 50"}, "electron_density_of_states_mass_mₑ": 23, "effective_density_of_conduction_states_at_300_K_per_cm3": 2.8e+21, "distance_to_the_next_conduction_band_of_its_spin_eV": 0.0, "hole_mass_mₑ": 5.4, "hole_masses_by_direction_mₑ": {"at 12° from c": 2.7, "at 8° from b": 5.6, "normal to the bc plane": "over 50"}, "hole_density_of_states_mass_mₑ": 5.2, "effective_density_of_valence_states_at_300_K_per_cm3": 3e+20, "distance_to_the_next_valence_band_of_its_spin_eV": 0.08}, "ground_state": {"method": "r²SCAN+U", "program": "dft", "energy_above_hull_meV_per_atom": 17, "magnetic_order": "antiferromagnetic"}, "notes_on_the_results": {"notes": ["Electrons: 29.8 mₑ at 19° from the normal to the ab plane, 120 at 11° from b and 250 at 8° from the normal to the bc plane, with a harmonic mean of 65. Their density-of-states mass, with all bands and valleys, is 23.1 mₑ. At the edge's own wavevector, the next band of its spin lies 0.15 eV higher. Among the states within 0.1 eV of the edge, that vertical distance falls to zero.", "Holes: 2.71 mₑ at 12° from c, 5.61 at 8° from b and 82 normal to the bc plane, with a harmonic mean of 5.37. Their density-of-states mass, with all bands and valleys, is 5.21 mₑ. At the edge's own wavevector, the next band of its spin lies 0.24 eV lower. Among the states within 0.1 eV of the edge, that vertical distance falls to about 0.08 eV.", "The gap of these bands, 0.52 eV, is well under HSE06's, 1.93, but HSE06 can overstate the gaps of such compounds, so either may be the nearer.", "The real crystal may be a metal, without these band edges.", "The magnetic cell is twice as large as the crystal's primitive cell. That folds the bands, so the next band can be the same one, brought from another wavevector.", "The remaining notes are on the crystal's structure and ground state.", "Against the structure on which the magnetic orders were first compared, the change to the lowest one's structure shifts atoms by up to 0.09 Å.", "The search for the ground state also went on from the structure and moments of another calculation of this crystal, which had ended lower than its usual starts, and whose times aren't counted here. That calculation began from its own structure, in space group P-1, which may have been a measured one."], "on_the_method": {"known_error": "We have no test on magnets or on bands as narrow as its electrons' and holes', whose masses depend strongly on the functional and the U, and whose real carriers often hop as small polarons."}}, "run_times": {"this_property": ["r²SCAN+U single point with band energies, 4 runs (40 atoms, 140 k-points, spin-polarised): from 59 s (bands at 82 k-points) to 3.1 min (bands at 320 k-points) on 16 vCPUs (Intel Xeon), summing to 8.0 min.", "BoltzTraP2, band interpolation and Boltzmann transport (40 atoms, 16 bands, 339 irreducible k-points): 11 s on 4 vCPUs (Intel Xeon).", "Together these used 2.1 vCPU-hours."]}}